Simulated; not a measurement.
{"formula": "Ca2SnIrO6", "space_group": "P2_1/c", "property": "a calculation that gave no result", "of": {"calculation": "the phonons' Boltzmann equation", "settings": {"functional": "r2SCAN", "temperature": 300, "grain": 100}}, "method": {"name": "the phonons' Boltzmann equation, for the crystal as relaxed in r²SCAN", "program": "dft"}, "notes": ["The remaining notes are on the crystal's structure and ground state.", "With spin–orbit coupling a gap in r²SCAN is usually too narrow, so it needn't be nearer the real one than the gap without.", "The magnetic orders were compared without spin–orbit coupling, which is strong on Ir, and can change which is lowest.", "r²SCAN can choose the wrong magnetic order, or give one to a crystal that really has none."], "caution": "The crystal's structure or ground state is in some doubt; see the notes after the results.", "structure": {"cell": {"a": 5.426, "b": 5.683, "c": 9.392, "beta": 124.32}, "sites": [["Ca", "4e", 0.2683, 0.058, 0.7505], ["Sn", "2a", 0, 0, 0], ["Ir", "2d", 0.5, 0, 0.5], ["O", "4e", 0.151, 0.0404, 0.2556], ["O", "4e", 0.2527, 0.6973, 0.0524], ["O", "4e", 0.3595, 0.1982, 0.0538]], "relaxed_in": "r²SCAN", "starting_structure": "a calculated one from the Alexandria database"}, "ground_state": {"method": "r²SCAN", "program": "dft", "energy_above_hull_meV_per_atom": 57, "magnetic_order": "antiferromagnetic"}, "notes_on_the_results": {"notes": ["The conductivity isn't settled, since in 2 of the 18 pairs of displaced supercells the electrons settled with other magnetic moments than the crystal's at rest.", "The remaining notes are on the crystal's structure and ground state.", "The ground state's band edges weren't searched for again with spin–orbit coupling, so its gap with that may be too wide.", "Without a U, the gap in r²SCAN of a compound with moments on an open d shell can be several times too narrow."]}, "run_times": {"this_calculation": ["Drawing of randomly displaced supercells: 3 s on 4 vCPUs (Intel Xeon).", "r²SCAN single point, 38 runs (spin-polarised): from 3.9 min (120 atoms, 18 k-points) to 32 min (200 atoms, 15 k-points) on 16 vCPUs (Intel Xeon), summing to 7.2 h.", "r²SCAN single point, 2 runs (200 atoms, 32 k-points, spin-polarised): 15 min each on 32 vCPUs (Intel Xeon).", "Together these used 131 vCPU-hours."]}}